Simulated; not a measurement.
{"formula": "BiNi2SnO6", "space_group": "R3", "property": "surface energy and work function", "of": {"face": "(0 0 0 1)", "terminations": ["Bi, with 3 O at 0.75 Å beneath it as cut", "Ni, with 3 O at 0.97 Å and Sn at 1.79 Å beneath it as cut"]}, "method": {"name": "r²SCAN on a slab", "program": "dft", "known_error": "In our r²SCAN tests on four faces of Fe and Ni, work functions were 0.25 to 1.0 eV too low, and Fe's mean surface energy matched measurement; other magnets' are untested."}, "notes": ["The slab was started in the crystal's magnetic order, and no other was tried at the face.", "The surface stress is rough: in our test on one face of a metal, it went from 0.8 to 1.9 N/m with the mesh and the thickness.", "The moments are sizes, for each element's outermost atoms, however deep those lie. Each is within a sphere whose radius is about 0.4 of its atom's shortest bond, so a change in that bond at the face changes the value by that alone.", "The cut breaks 12.2 Bi–O (2.34 Å) and 12.2 Ni–O (2.11 Å) bonds per nm², for the two new faces together.", "The slab's two sides differ, so its energy and stress are their means, and any pair of numbers is in the order of the terminations.", "The slab's atoms weren't shaken in DFT, so any distortion that orders the orbitals at the face may have been missed. In our tests with a U on six faces whose ions have a choice of orbitals, shaking lowered two surface energies, by 12 and 23%.", "The slab is bare and stoichiometric. A learned potential (PET-OMat) chose its cut and starting positions, from which r²SCAN relaxed it, with its middle held. A reconstruction may have been missed, and no other thickness was tried.", "The values leave out spin–orbit coupling.", "The remaining notes are on the crystal's structure and ground state.", "Without a U, r²SCAN can turn an insulating oxide or halide with moments into a metal.", "r²SCAN can give a metal moments that are too large, or that the real one lacks, and can choose the wrong order."], "caution": "Some of these results are doubtful; see the notes after them.", "structure": {"cell": {"a": 5.334, "c": 14.111}, "sites": [["Bi", "3a", 0, 0, 0], ["Ni", "3a", 0, 0, 0.2113], ["Ni", "3a", 0, 0, 0.7157], ["Sn", "3a", 0, 0, 0.509], ["O", "9b", 0.0294, 0.3531, 0.7843], ["O", "9b", 0.0704, 0.7122, 0.2803]], "relaxed_in": "r²SCAN", "starting_structure": "a calculated one from the Alexandria database", "slab": {"atoms": 40, "thickness_A": 18.8, "surface_cell": {"a": 5.33, "b": 5.33, "gamma": 120.0}}}, "values": {"mean_surface_energy_J_per_m2": 0.62, "work_function_eV": [3.86, 5.7], "mean_tensile_surface_stress_averaged_over_directions_N_per_m": 1.8, "outer_atoms_move_out_from_slab_middle_A": [{"Bi": 0.05}, {"Ni": -0.62}], "moment_within_spheres_of_topmost_atoms_μB": [{"Ni": 1.62}, {"Ni": 1.43}], "their_moment_within_spheres_in_the_crystal_μB": [{"Ni": 1.53}, {"Ni": 1.65}]}, "ground_state": {"method": "r²SCAN", "program": "dft", "energy_above_hull_meV_per_atom": 103, "magnetic_order": "antiferromagnetic"}, "notes_on_the_results": {"notes": ["In r²SCAN+U (U = 2.4 eV on Ni) the crystal has a gap of 0.16 eV. Here it's relaxed and cut without the U, which our slabs keep only for closed shells, or for magnets with a clear gap. The slab's d or f electrons may still have settled in other orbitals than the crystal's, which isn't checked directly."]}, "run_times": {"this_property": ["The learned potential PET-OMat, first guess at the structure, which DFT may not use (20 atoms): 7 s on 4 vCPUs (AMD EPYC).", "The learned potential PET-OMat, screening and relaxations of candidate slabs, 4 runs: from 74 s (at most 96 atoms, 1 face) to 4.2 min (at most 138 atoms, 6 faces) on 16 vCPUs (AMD EPYC), summing to 9.7 min.", "r²SCAN relaxation in a fixed cell, 4 runs (spin-polarised, cell with vacuum): from 2.0 min (40 atoms, 49 k-points, 8 steps) to 12 min (60 atoms, 28 k-points, 9 steps) on 16 vCPUs (Intel Xeon), summing to 32 min.", "r²SCAN single point, 7 runs (spin-polarised): from 2.4 min (40 atoms, 121 k-points, cell with vacuum) to 9.9 min (60 atoms, 66 k-points, cell with vacuum) on 16 vCPUs (Intel Xeon), summing to 39 min.", "r²SCAN single point with band energies (60 atoms, 66 k-points, bands at 22 k-points, spin-polarised, cell with vacuum): 11 min on 16 vCPUs (Intel Xeon).", "Together these used 24 vCPU-hours.", "These runs were for 4 cuts of its faces together."]}}